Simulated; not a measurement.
{"formula": "BaNiCuSb2", "space_group": "I-4m2", "property": "orbital make-up of the electronic states", "method": {"name": "r²SCAN, with Löwdin's projections of the states", "program": "our DFT code", "known_error": "In our tests on 61 crystals, our DFT code and VASP agreed within 0.05 eV on a centre and 1 point on a share nine times in ten, but another choice of orbitals often changes a share by 10 to 60% of itself, and typically moves a centre by 0.1 eV, or by 0.3 for an early metal's d and 0.7 for a metal's p."}, "notes": ["Our DFT code projects the states on free atoms' orbitals, made orthogonal by Löwdin's method, and our own script averages over energy, so counts and shares are approximate.", "A shell's centre is the mean energy of the middle 80% of its filled states, over all its element's atoms, and its marks are the means around their 10% and 90% points. Its count includes its share of the bonds, so a formally empty shell has one too.", "Energies are from the Fermi level, and states are counted down to −12 eV, or −17 for Ba 5p, Sb 5s and Sb 5p. A shell may have gaps between its marks, so its centre is a mean and needn't be a level. Weight in a distant band can pull a mark far out, and the centre too.", "Densities of states are of both spins, and are converged to about 5%, except beside narrow peaks and in dips. Those at the Fermi level are averaged over about 0.1 eV, so beside a steep edge they take in its tail.", "The rest of the states lies in shells that aren't named, such as most elements' outer s, or in no orbital, as between the atoms. Most metals' empty p shells aren't projected on, so their neighbours' counts and shares take in part of that weight.", "The empty d shell of Ba is projected on for the shares, and not for the counts.", "The d shell of Ba is wide enough to take in part of the neighbours' states, so its weight at the Fermi level can be too high.", "These states are calculated without spin–orbit coupling, which would split Ba 5p and Sb 5p."], "values": {"filled_shells": {"Ba 5p": {"electrons_per_atom": 6.0, "centre_eV": -13.68, "lower_mark_eV": -13.9, "upper_mark_eV": -12.9}, "Ni 3d": {"electrons_per_atom": 9.0, "centre_eV": -1.58, "lower_mark_eV": -2.8, "upper_mark_eV": -0.7}, "Cu 3d": {"electrons_per_atom": 9.8, "centre_eV": -3.34, "lower_mark_eV": -4.1, "upper_mark_eV": -2.3}, "Sb 5s": {"electrons_per_atom": 1.7, "centre_eV": -9.82, "lower_mark_eV": -11.0, "upper_mark_eV": -5.5}, "Sb 5p": {"electrons_per_atom": 4.1, "centre_eV": -3.27, "lower_mark_eV": -5.5, "upper_mark_eV": -0.8}}, "states_at_the_fermi_level_per_eV_per_atom": 0.37, "mean_states_per_eV_per_atom_in_ranges_from_the_fermi_level": {"−1.5 to 0 eV": 0.94, "−0.3 to 0 eV": 0.43, "0 to 0.3 eV": 0.41, "0 to 1.5 eV": 0.37}, "shares_at_the_fermi_level_percent": {"Sb 5p": 38, "Ni 3d": 31, "Ba 5d": 17, "Cu 3d": 6, "Sb 5s": 2, "the rest": 6}, "states_at_the_fermi_level_per_eV_per_atom_of_its_element": {"Ba 5d": 0.31, "Ni 3d": 0.58, "Cu 3d": 0.11, "Sb 5s": 0.022, "Sb 5p": 0.35}}, "structure": {"cell": {"a": 4.562, "c": 11.212}, "sites": [["Ba", "2a", 0, 0, 0], ["Ni", "2c", 0, 0.5, 0.25], ["Cu", "2d", 0, 0.5, 0.75], ["Sb", "4e", 0, 0, 0.3586]], "relaxed_in": "r²SCAN", "starting_structure": "a calculated one from the Alexandria database"}, "ground_state": {"method": "r²SCAN", "program": "our DFT code", "energy_above_hull_meV_per_atom": 68, "magnetic_order": "none"}, "notes_on_the_results": {"notes": ["Within 1.5 eV of the Fermi level the density of states, per eV and atom and averaged over about 0.1 eV, is highest (1.78) at −1.30 eV. It stays above half of that from −1.73 to −0.68 eV, which reaches beyond those 1.5 eV. Within 1.5 eV of the Fermi level it is lowest (0.26) at the upper end of that range."]}, "run_times": {"this_property": ["Our DFT code, r²SCAN single point with density of states, 2 runs (5 atoms, 9×9×9 k-mesh, 16×16×16 k-mesh for the density of states): 25 s each on 16 vCPUs (AMD EPYC).", "Of these, the runs added for the analysis of the shells (methods run: r²SCAN) used 6.7 vCPU-minutes.", "Of these, the runs added for the analysis of the Fermi level (methods run: r²SCAN) used 6.7 vCPU-minutes.", "A calculation may also rest on runs that weren't added for it."]}}